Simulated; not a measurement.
{"formula": "EuCu4Al8", "space_group": "I4/mmm", "property": "orbital make-up of the electronic states", "method": {"name": "r²SCAN, with Löwdin's projections of the states", "program": "our DFT code", "known_error": "In our tests on 61 crystals, our DFT code and VASP agreed within 0.05 eV on a centre and 1 point on a share nine times in ten, but another choice of orbitals often changes a share by 10 to 60% of itself, and typically moves a centre by 0.1 eV, or by 0.3 for an early metal's d and 0.7 for a metal's p."}, "notes": ["Our DFT code projects the states on free atoms' orbitals, made orthogonal by Löwdin's method, and our own script averages over energy, so counts and shares are approximate.", "A shell's centre is the mean energy of the middle 80% of its filled states, over all its element's atoms, and its marks are the means around their 10% and 90% points. Its count includes its share of the bonds, so a formally empty shell has one too.", "Energies are from the Fermi level, and states are counted down to −12 eV, or −17 for Eu 5d and Al 3p. A shell may have gaps between its marks, so its centre is a mean and needn't be a level. Weight in a distant band can pull a mark far out, and the centre too.", "Densities of states are of both spins, and are converged to about 5%, except beside narrow peaks and in dips. Those at the Fermi level are averaged over about 0.1 eV, so beside a steep edge they take in its tail.", "The rest of the states lies in shells that aren't named, such as most elements' outer s, or in no orbital, as between the atoms. Most metals' empty p shells aren't projected on, so their neighbours' counts and shares take in part of that weight.", "The d shell of Eu is wide enough to take in part of the neighbours' states, so its weight in the filled states and at the Fermi level can be too high.", "These states are calculated without spin–orbit coupling, which would split Eu 4f.", "The remaining notes are on the crystal's structure and ground state.", "r²SCAN puts Eu's filled 4f levels too high, which narrows the gap of a compound of divalent Eu or closes it, and its volume can be 5% too small. It also binds trivalent Eu too weakly, by about 0.6 eV for each Eu atom beyond its usual error, in our test against measurement.", "r²SCAN can choose the wrong magnetic order in a metal."], "values": {"filled_shells": {"Eu 5d": {"electrons_per_atom": 2.5, "centre_eV": -3.13, "lower_mark_eV": -7.5, "upper_mark_eV": -0.7}, "Eu 4f": {"electrons_per_atom": 6.8, "centre_eV": -0.55, "lower_mark_eV": -0.7, "upper_mark_eV": -0.4}, "Cu 3d": {"electrons_per_atom": 9.7, "centre_eV": -4.2, "lower_mark_eV": -5.3, "upper_mark_eV": -3.1}, "Al 3p": {"electrons_per_atom": 2.3, "centre_eV": -4.2, "lower_mark_eV": -8.5, "upper_mark_eV": -1.1}}, "states_at_the_fermi_level_per_eV_per_atom": 0.22, "mean_states_per_eV_per_atom_in_ranges_from_the_fermi_level": {"−1.5 to 0 eV": 0.59, "−0.3 to 0 eV": 0.28, "0 to 0.3 eV": 0.23, "0 to 1.5 eV": 0.35}, "shares_at_the_fermi_level_percent": {"Al 3p": 41, "Eu 4f": 14, "Eu 5d": 12, "Cu 3d": 7, "the rest": 26}, "states_at_the_fermi_level_per_eV_per_atom_of_its_element": {"Eu 5d": 0.35, "Eu 4f": 0.41, "Cu 3d": 0.052, "Al 3p": 0.15}}, "structure": {"cell": {"a": 8.793, "c": 5.109}, "sites": [["Eu", "2a", 0, 0, 0], ["Cu", "8f", 0.25, 0.25, 0.25], ["Al", "8i", 0.3482, 0, 0], ["Al", "8j", 0.2788, 0.5, 0]], "relaxed_in": "r²SCAN", "starting_structure": "a calculated one from the Materials Project"}, "ground_state": {"method": "r²SCAN", "program": "our DFT code", "energy_above_hull_meV_per_atom": 0, "magnetic_order": "antiferromagnetic"}, "notes_on_the_results": {"notes": ["Within 1.5 eV of the Fermi level the density of states, per eV and atom and averaged over about 0.1 eV, is highest (2.14) at −0.55 eV. It stays above half of that from −0.68 to −0.43 eV. Within 1.5 eV of the Fermi level it is lowest (0.22) at +0.10 eV."]}, "run_times": {"this_property": ["Our DFT code, r²SCAN single point with density of states (26 atoms, 112 k-points, 832-point k-mesh for the density of states, spin-polarised): 86 s on 16 vCPUs (AMD EPYC)."]}}